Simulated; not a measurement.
{"formula": "CsPb2ScBr8", "space_group": "P-1", "property": "orbital make-up of the electronic states", "method": {"name": "r²SCAN+rVV10, with Löwdin's projections of the states", "program": "our DFT code", "known_error": "In our tests on 61 crystals, our DFT code and VASP agreed within 0.05 eV on a centre and 1 point on a share nine times in ten, but another choice of orbitals often changes a share by 10 to 60% of itself, and typically moves a centre by 0.1 eV, or by 0.3 for an early metal's d and 0.7 for a metal's p."}, "notes": ["Our DFT code projects the states on free atoms' orbitals, made orthogonal by Löwdin's method, and our own script averages over energy, so counts and shares are approximate.", "A shell's centre is the mean energy of the middle 80% of its filled states, over all its element's atoms, and its marks are the means around their 10% and 90% points. Its count includes its share of the bonds, so a formally empty shell has one too.", "Energies are from the valence-band top, and states are counted down to −17 eV. A shell may have gaps between its marks, so its centre is a mean and needn't be a level. Weight in a distant band can pull a mark far out, and the centre too.", "The shares of the highest filled and the lowest empty state are means over any states that are degenerate with them. Those within 0.3 eV can differ, since a flatter band nearby can outweigh that state.", "The rest of the states lies in shells that aren't named, such as most elements' outer s, or in no orbital, as between the atoms. Most metals' empty p shells aren't projected on, so their neighbours' counts and shares take in part of that weight.", "The empty d shell of Cs isn't projected on, so the other atoms' shares take in part of that weight.", "The d shell of Sc is wide enough to take in part of the neighbours' states, so its weight in the filled states can be too high.", "These states are calculated without spin–orbit coupling, which would split Br 4p, Cs 5p and Pb 6p.", "The remaining notes are on the crystal's structure and ground state.", "The gap of a halide in r²SCAN+rVV10 is typically 25 to 35% too narrow, by our tests.", "With spin–orbit coupling a gap in r²SCAN+rVV10 is usually too narrow, so it needn't be nearer the real one than the gap without."], "structure": {"cell": {"a": 6.875, "b": 7.35, "c": 8.463, "alpha": 91.44, "beta": 73.61, "gamma": 92.04}, "sites": [["Cs", "1a", 0, 0, 0], ["Pb", "2i", 0.4755, 0.453, 0.265], ["Sc", "1f", 0.5, 0, 0.5], ["Br", "2i", 0.2268, 0.5558, 0.0493], ["Br", "2i", 0.2121, 0.7431, 0.5874], ["Br", "2i", 0.2399, 0.2524, 0.6383], ["Br", "2i", 0.4072, 0.0502, 0.2202]], "relaxed_in": "r²SCAN+rVV10", "starting_structure": "a calculated one from the Alexandria database"}, "values": {"filled_shells": {"Cs 5p": {"electrons_per_atom": 6.0, "centre_eV": -6.7, "lower_mark_eV": -6.8, "upper_mark_eV": -6.6}, "Pb 6s": {"electrons_per_atom": 2.0, "centre_eV": -6.37, "lower_mark_eV": -7.5, "upper_mark_eV": -0.7}, "Pb 6p": {"electrons_per_atom": 1.4, "centre_eV": null, "lower_mark_eV": null, "upper_mark_eV": -1.1}, "Sc 3d": {"electrons_per_atom": 1.5, "centre_eV": null, "lower_mark_eV": null, "upper_mark_eV": -1.1}, "Br 4p": {"electrons_per_atom": 5.4, "centre_eV": -1.52, "lower_mark_eV": -2.8, "upper_mark_eV": -0.5}}, "shares_within_0.3_eV_of_the_valence_band_top_percent": {"Br 4p": 86, "Pb 6s": 10, "Pb 6p": 2, "Sc 3d": 1, "the rest": 1}, "shares_within_0.3_eV_of_the_conduction_band_bottom_percent": {"Sc 3d": 80, "Pb 6p": 9, "Br 4p": 8, "the rest": 3}, "shares_of_the_highest_filled_state_percent": {"Br 4p": 89, "Pb 6s": 9, "Pb 6p": 1, "Sc 3d": 1, "the rest": 1}, "shares_of_the_lowest_empty_state_percent": {"Sc 3d": 68, "Pb 6p": 23, "Br 4p": 5, "the rest": 4}}, "ground_state": {"method": "r²SCAN+rVV10", "program": "our DFT code", "energy_above_hull_meV_per_atom": 30, "magnetic_order": "none"}, "notes_on_the_results": {"notes": ["Part of Pb 6p lies far down, among the s bands, which pull its lower mark down to −13.7 eV, and can pull its centre too, which comes out at −3.49 eV, so neither is given as a value.", "Part of Sc 3d lies far down, among the s bands, which pull its lower mark down to −9.3 eV, and can pull its centre too, which comes out at −2.30 eV, so neither is given as a value.", "The highest energy at which Cs 5p holds most of the states is −6.57 eV, and the next band begins 3.20 eV above that."]}, "run_times": {"this_property": ["Our DFT code, r²SCAN+rVV10 single point with density of states (12 atoms, 48 k-points, 504-point k-mesh for the density of states): 49 s on 16 vCPUs (Intel Xeon)."]}}